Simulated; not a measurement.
{"formula": "LaY7O12", "space_group": "C2/c", "property": "point defect", "of": {"defect": "Sm on La's site"}, "method": {"name": "r²SCAN supercell at one k-point, searched from several starting structures in PBEsol, corrected for its size, and set against HSE06's band edges, with the 4f electrons of Sm held in the core, as many as Sm³⁺ has", "program": "VASP 6.6.1, with our DFT code for the band edges and the permittivity, and pydefect 0.10.1 for the correction", "known_error": "This sort of defect wasn't checked systematically, but donors' levels deeper than 0.1 eV were 0.4 eV from measured ones on average, and anion vacancies' 0.6 eV; any level at which the 4f shell of Sm gains or loses an electron is missing, and so is any charge that needs one; formation energies were 0.5 eV off for Schottky and Frenkel pairs, nearly all in halides, and a like calculation of neutral oxygen vacancies was 0.8 eV off."}, "notes": ["Charges from +2 to −2 were calculated, in a supercell of 80 atoms whose images lie 10.7 Å apart. There, at one mean-value k-point, away from Γ, VASP relaxed 15 defect structures with PBEsol, and then, with r²SCAN, the best at each charge that the defect held. A relaxation stops, often at its first step in the second functional, once it is predicted to gain under 4 meV more in the first or 8 meV in the second, and that gain is counted. One that runs out of steps may have up to 50 meV left. The size correction (after Kumagai and Oba) uses a static permittivity of 13.7 to 13.8 by axis.", "An electron that might trap itself beside it wasn't sought. Only the nearest neighbours are listed, so longer bonds may be left out. HSE06 often makes so wide a gap too narrow, by a few tenths of an eV or, in the widest, by over 2 eV, so levels may lie further from one edge or both than is given, and one just inside the true gap may be missed. The edges' error also passes into the formation energies of charged states, and of those with a shallow or localised carrier.", "The remaining notes are on the crystal's structure and ground state.", "The gap in r²SCAN is typically 20 to 30% too narrow, by our tests."], "caution": "Some of these results are doubtful; see the notes after them.", "values": {"host_band_gap_eV": 5.57, "stable_charges": [0, -1], "transition_levels": [{"charges": "0/-1", "above_valence_band_eV": 5.23, "below_conduction_band_eV": 0.34}], "formation_energy_with_fermi_level_at_valence_band_top_eV": {"0": -0.08, "-1": 5.14, "-2": 10.82}, "formation_energy_with_fermi_level_in_mid_gap_eV": -0.08, "growth_for_these_energies": {"favours_the_defect": "most", "chemical_potentials_from_elements_at_0_K_eV": {"Sm": -7.67, "La": -7.56}, "in_equilibrium_with": ["the phases into which the crystal would decompose, in its place", "solid Y₂O₃ from the Materials Project", "solid Sm₂O₃ from the Materials Project"]}, "unpaired_electrons_outside_4f_shells": {"0": 0, "-1": 1}}, "structure": {"cell": {"a": 15.083, "b": 10.706, "c": 10.697, "beta": 134.75}, "sites": [["La", "4a", 0, 0, 0], ["Y", "4b", 0, 0.5, 0], ["Y", "4e", 0, 0.2235, 0.25], ["Y", "4e", 0, 0.7151, 0.25], ["Y", "8f", 0.2194, 0.2513, 0.721], ["Y", "8f", 0.2463, 0.4982, 0.5269], ["O", "8f", 0.0967, 0.3718, 0.4577], ["O", "8f", 0.1067, 0.1333, 0.7555], ["O", "8f", 0.1278, 0.3584, 0.0296], ["O", "8f", 0.1333, 0.1453, 0.2381], ["O", "8f", 0.1407, 0.404, 0.7699], ["O", "8f", 0.1463, 0.107, 0.5146]], "relaxed_in": "r²SCAN", "starting_structure": "an ordered model of a disordered alloy, made by putting other elements into a structure from the Materials Project or the Crystallography Open Database and relaxing it with the learned potential PET-OMat"}, "ground_state": {"method": "r²SCAN", "program": "our DFT code", "energy_above_hull_meV_per_atom": 13, "magnetic_order": "none"}, "notes_on_the_results": {"notes": ["Aligned by the mean electrostatic potential, HSE06's valence-band top lies 0.72 eV below r²SCAN's, and its conduction-band bottom 0.23 eV above r²SCAN's, whose gap is 4.61 eV with the supercell's settings. Unless it is said below, a deep level stays put while those edges move, so its depth changes by that edge's shift.", "At a charge of 0, it has 6 O at 2.34 to 2.36 Å, where La had 6 O at 2.39 to 2.43 Å. At a charge of −1, with one unpaired electron and 74% of the atoms' spin on one Sm and three Y, it has 6 O at 2.33 to 2.45 Å, where La had 6 O at 2.39 to 2.43 Å. At a charge of +1 the defect has the localised hole. It is shared by two O, which close from 2.89 to 2.60 Å and hold 48% and 28% of its orbital.", "At a charge of +2 it or the atoms near it can rearrange, but the best such structure that was found misses being stable by 0.77 eV where it comes nearest: it has 6 O at 2.20 to 2.38 Å, where La had 6 O at 2.39 to 2.43 Å, and lies 0.3 Å off the site, and one O atom has moved 0.9 Å off its site.", "These energies put the crystal 13 meV per atom above its competing phases of other formulas, which is within the functional's error, so it is taken as level with them, which narrows the chemical potentials' range or fixes them.", "The following capture's numbers are only for information, and aren't settled, since the energy of one of its two charges isn't. At a charge of +1 the defect can capture an electron from the conduction-band bottom, which frees 5.05 eV. The atoms then move, by 2.4 amu^½ Å in mass-weighted distance, and give 1.05 eV to phonons, so the emission peaks at 3.99 eV. Of that relaxation, 0.32 eV is the correction for the cell's size, mostly for the ions' polarisation beyond it. The motion and its forces are only those within the cell. By the forces that set off that motion, the phonons' mean energy is 50 meV, and so the Huang–Rhys factor is 21. That makes the band 0.54 eV wide at half its height in the cold, and 0.63 eV at 300 K. The two states' parabolas cross 3.8 eV up, which is the classical barrier to capture without light. Any error in HSE06's gap passes into these energies.", "The 4f electrons of Sm are held in the core, so any band edge, level or trapping that they would bring is left out. Much of the conduction-band bottom lies on La, whose 4f levels r²SCAN misplaces, so the defect's levels are less sure than usual.", "A hole traps itself beside it by 0.52 eV, and in the perfect crystal by 0.56 eV, so the defect hardly binds it, and the energy and levels at a charge of +1 aren't counted.", "These numbers aren't settled, and are only for information. With the Fermi level at the valence-band top, the formation energy came out at 0.16 eV at a charge of +2 and −0.61 eV at +1. A localised carrier's energy is from an orbital of the distorted cell without it, and moves with its band edge from r²SCAN to HSE06. Counted from the valence-band top, the runs put the level (+1/0) at 0.52 eV.", "O₂ is taken as no richer than at 1000 K and 1 bar, and all else is at 0 K. With the Fermi level less than 0.43 eV below the conduction-band bottom its energy is below zero, so it would form until it had pushed the Fermi level back. When neutral it costs about nothing, so it mixes freely with the host."]}, "run_times": {"this_property": ["Our DFT code, r²SCAN single point (40 atoms, 24 k-points): 9 s on 16 vCPUs (AMD EPYC).", "Our DFT code, HSE06 single point with band energies (40 atoms, 2×2×2 k-mesh, bands at 3 k-points): 4.6 min on 16 vCPUs (AMD EPYC).", "Our DFT code, r²SCAN single point with band energies (40 atoms, 32 k-points, bands at 4 k-points): 17 s on 16 vCPUs (AMD EPYC).", "Our DFT code, r²SCAN DFPT Γ-point phonons, permittivity and Born charges with their ground state (40 atoms, 24 k-points, further k-points of its own for the field's response): 3.0 min on 16 vCPUs (AMD EPYC).", "pydefect, finite-size charge corrections, 22 runs: 2 to 4 s each on 4 vCPUs, summing to 61 s.", "Its runs, timed or not, include those on the perfect crystal, and any on an element, but not those behind its hull of competing phases."]}}